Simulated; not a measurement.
{"formula": "DyPaPo4", "space_group": "Imm2", "property": "Bader charges", "method": {"name": "r²SCAN+rVV10, with Bader's analysis of the density", "program": "our DFT code", "known_error": "In our tests on ten compounds of lanthanides with 4f in the core, our DFT code's charge on the lanthanide was 0.03 to 0.08 e higher than VASP's, and no other element's differed by more."}, "notes": ["Sites are numbered by element in the order of the structure's list, and are given only where an element's atoms differ by 0.05 e or more.", "A Bader charge is not an oxidation state: in a salt it's usually smaller, and in an alloy it also counts how the atoms share the space.", "Our own script averages the atoms' charges, and gives any maximum of the density on a bond between two like atoms of a non-metal or metalloid to those atoms.", "Electrons between the atoms, as in an electride, count as an atom's unless the density has a maximum there.", "The values leave out spin–orbit coupling.", "The remaining notes are on the crystal's structure and ground state.", "Nearly all the compounds of Po from which the hull is built are copies of like elements' compounds, so a missing competing phase is likelier than usual.", "Few compounds of Pa have been made, so a missing competing phase is likelier than usual.", "Dy is calculated as trivalent, with its 4f electrons held in the core, so their moment and levels are left out. Its PAW file is pslibrary's, regenerated with an added f projector that was set by agreement with VASP.", "A partly filled 5f shell has several states in r²SCAN, and a calculation can end in one that is up to 0.1 eV per atom above the lowest, with another gap and another ranking of the magnetic orders. In our tests, r²SCAN's volumes for metals with moments on uranium, plutonium or americium ran from 6% too small to 15% too large.", "The ground state's moments on protactinium are the spins alone, without the orbital moments that spin–orbit coupling brings. The real moments on protactinium, and their order, may be quite different, and in many such metals they vanish.", "DFT can miss strong correlation in the 5f bands of protactinium, so the real states at the Fermi level may be quite different.", "The ground state's values with spin–orbit coupling are our DFT code's without it, plus the changes that VASP finds in r²SCAN, since our DFT code can't add it with our PAW files that hold 4f electrons in the core.", "r²SCAN+rVV10 can give a metal moments that are too large, or that the real one lacks, and can choose the wrong order."], "caution": "The crystal's structure or ground state is in some doubt; see the notes after the results.", "structure": {"cell": {"a": 4.23, "b": 6.42, "c": 14.481}, "sites": [["Dy", "2a", 0, 0, 0], ["Pa", "2a", 0, 0, 0.2733], ["Po", "2b", 0, 0.5, 0.3407], ["Po", "2b", 0, 0.5, 0.9354], ["Po", "4d", 0, 0.2515, 0.6378]], "relaxed_in": "r²SCAN+rVV10", "starting_structure": "a guess, made by putting other elements into another crystal's structure, with its cell estimated from like compounds, by learned potentials and a fit to DFT's volumes"}, "values": {"mean_charges_e": {"Dy": 1.63, "Pa": 1.64, "Po": -0.82}, "charges_of_unlike_sites_e": {"Po1": -0.96, "Po2": -0.91, "Po3": -0.7}, "mean_basin_volumes_Å3": {"Dy": 18.5, "Pa": 23.9, "Po": 38.6}}, "ground_state": {"method": "r²SCAN+rVV10", "program": "our DFT code", "energy_above_hull_meV_per_atom": 0, "magnetic_order_without_4f_moments": "antiferromagnetic", "kind_of_order_is_decided_in_this_method": false}, "notes_on_the_results": {"notes": ["The remaining notes are on the crystal's structure and ground state.", "The magnetic order is undecided, since the lowest states are too close to rank with confidence.", "Spin–orbit coupling takes the ground state's density of states at the Fermi level from 0.21 to 0.29 per eV per atom."]}, "run_times": {"this_property": ["Our DFT code, r²SCAN+rVV10 single point with Bader charges (12 atoms, 240 k-points, spin-polarised): 51 s on 16 vCPUs (AMD EPYC)."]}}